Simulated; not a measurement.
{"formula": "Cu3Au8", "space_group": "C2/m", "property": "relaxed structure and formation energy", "method": {"name": "r²SCAN", "program": "dft", "known_error": "On alloys and other crystals with few anions or none in our tests, it missed measured formation enthalpies by 0.05 eV per atom and volumes by 1.5% on average. Its competing phases and elements may have used any of our builds. Put on one zero, their energies agreed within 0.13 meV per atom in nine of ten, but about one magnetic run in fifty ended in another state."}, "notes": ["A learned potential took the relaxation's first steps, and DFT finished it. No distortion of lower symmetry was looked for, except any that an order of spins or orbitals brings, so the crystal may be unstable against one.", "The values with spin–orbit coupling rest on a further run, with no atom moved. All the others leave it out.", "The hull is built from a list of measured and predicted phases of these elements, in the same method. Most of those were relaxed by a learned potential and then loosely by DFT, which in a few left the potential's cell as it was.", "In our tests the cohesive energies of 22 transition metals missed by 0.4 eV per atom on average, and a compound carries its elements' errors in proportion.", "The states at the Fermi level are averaged over about 0.1 eV.", "A label such as Cu1 counts that element's sites, in the structure's order.", "The formation energy is relative to fcc Cu and fcc Au.", "Our list of phases has no other structure of this formula, so none was compared."], "values": {"formation_energy_eV_per_atom": -0.016, "energy_above_hull_meV_per_atom": 21, "cohesive_energy_eV_per_atom": 3.57, "band_gap_eV": 0.0, "states_at_fermi_level_per_eV_per_atom": 0.28, "unenhanced_sommerfeld_coefficient_mJ_per_K2_per_mol_of_atoms": 0.66, "density_g_per_cm3": 16.63, "volume_Å3_per_atom": 16.04, "magnetic_order": "none", "formation_energy_with_spin_orbit_eV_per_atom": -0.026, "band_gap_with_spin_orbit_eV": 0.0, "states_at_fermi_level_with_spin_orbit_per_eV_per_atom": 0.3, "dimensions_of_bonding": 3, "is_polar": false, "nearest_neighbours_Å": {"Cu–Au": 2.72}, "neighbours": {"Cu1": "12 Au at 2.72 to 2.98 Å [cuboctahedron]", "Cu2": "11 Au at 2.72 to 2.99 Å and 1 Cu at 2.82 Å [cuboctahedron]", "Au1": "4 Cu (2 at 2.73, 1 at 2.96 and 1 at 2.99 Å) and 8 Au at 2.82 to 2.86 Å [cuboctahedron]", "Au2": "4 Cu (2 at 2.72, 1 at 2.98 and 1 at 2.99 Å) and 8 Au at 2.81 to 2.87 Å [cuboctahedron]", "Au3": "5 Cu (2 at 2.72, 2 at 2.76 and 1 at 2.99 Å) and 7 Au at 2.77 to 2.88 Å [cuboctahedron]", "Au4": "4 Cu at 2.82 Å and 8 Au (2 at 2.84, 5 at 2.86 and 1 at 2.87 Å) [cuboctahedron]"}, "lowest_mixture_of_other_formulas": [{"formula": "CuAu2", "space_group": "I4/mmm", "share_of_atoms": 0.818, "formation_energy_eV_per_atom": -0.046, "structure_is_from": "Alexandria"}, {"formula": "Au", "share_of_atoms": 0.182}], "energy_above_that_mixture_meV_per_atom": 21}, "structure": {"cell": {"a": 9.19, "b": 3.79, "c": 10.549, "beta": 106.18}, "sites": [["Cu", "2a", 0, 0, 0], ["Cu", "4i", 0.0895, 0, 0.6326], ["Au", "4i", 0.1917, 0, 0.2773], ["Au", "4i", 0.2819, 0, 0.9129], ["Au", "4i", 0.3718, 0, 0.5449], ["Au", "4i", 0.4556, 0, 0.1842]], "relaxed_in": "r²SCAN", "before_relaxation": {"source": "a calculated one from the Alexandria database", "space_group": "C2/m", "cell": {"a": 9.139, "b": 3.911, "c": 10.646, "beta": 106.06}, "sites": [["Cu", "2a", 0, 0, 0], ["Cu", "4i", 0.0904, 0, 0.6326], ["Au", "4i", 0.189, 0, 0.2764], ["Au", "4i", 0.2793, 0, 0.912], ["Au", "4i", 0.3701, 0, 0.5452], ["Au", "4i", 0.4552, 0, 0.1837]]}}, "notes_on_the_results": {"notes": ["The relaxed crystal is itself among the listed phases, one from Alexandria.", "No lower state came from starting with parallel spins."]}, "run_times": {"relaxation_and_ground_state": ["The learned potential PET-MAD, first guess at the structure, which DFT may not use (11 atoms): 10 s on 4 vCPUs (AMD EPYC).", "r²SCAN single point, 2 runs (11 atoms): 16 s (200 k-points, light settings) and 27 s (54 k-points, spin-polarised) on 4 vCPUs (Intel Xeon).", "r²SCAN single point, 3 runs (11 atoms): from 7 s to 11 s (both of those: 200 k-points, spin-polarised, light settings) on 16 vCPUs, summing to 28 s.", "r²SCAN relaxation, 2 runs (11 atoms): 8 s (240 k-points, 5 steps) and 20 s (540 k-points, 7 steps) on 16 vCPUs (AMD EPYC).", "r²SCAN single point with band energies (11 atoms, 288 k-points, bands at 341 k-points): 56 s on 16 vCPUs (Intel Xeon).", "r²SCAN single point with density of states (11 atoms, 135 k-points, 1,080-point k-mesh for the density of states): 17 s on 16 vCPUs (Intel Xeon).", "r²SCAN+SOC single point with density of states (11 atoms, 135 k-points, 1,080-point k-mesh for the density of states): 2.0 min on 16 vCPUs (Intel Xeon).", "Together these used 70 vCPU-minutes."]}}